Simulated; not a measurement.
{"formula": "RbInBr2", "space_group": "Pmmn", "property": "spin–orbit splittings at the band edges", "method": {"name": "r²SCAN with spin–orbit coupling", "program": "dft", "known_error": "In our tests on 11 semiconductors with no atom heavier than tellurium, r²SCAN's split-off energies were typically 5% under the measured ones (in Carrier and Wei, arXiv:cond-mat/0403409), while its gaps are usually too narrow, and its spin splittings have had only one test against measurement (Sakano et al., arXiv:1205.3005)."}, "notes": ["The bands, and so the gap, were made self-consistent with spin–orbit coupling, with no atom moved.", "The crystal has an inversion, which with time reversal keeps every level twofold, so no band's spins are split.", "Coordinates of k are in the reciprocal axes of the conventional cell.", "The remaining notes are on the crystal's structure and ground state.", "The gap of a halide in r²SCAN+rVV10 is typically 25 to 35% too narrow, by our tests."], "values": {"r²SCAN_gap_without_the_coupling_eV": 2.84, "r²SCAN_gap_with_the_coupling_eV": 2.81, "valence_top_at": "zone-boundary point k = (0.5, 0.5, 0.5)", "conduction_bottom_at": "near k = (0, 0.49, 0.5)", "valence_spin_splitting_meV": 0, "valence_spin_splitting_coefficient_α_eV_Å": 0, "conduction_spin_splitting_meV": 0, "conduction_spin_splitting_coefficient_α_eV_Å": 0}, "structure": {"origin_choice": 2, "cell": {"a": 4.744, "b": 6.702, "c": 9.49}, "sites": [["Rb", "2a", 0.25, 0.25, 0.1316], ["In", "2a", 0.25, 0.25, 0.6256], ["Br", "2b", 0.25, 0.75, 0.1277], ["Br", "2b", 0.25, 0.75, 0.613]], "relaxed_in": "r²SCAN+rVV10", "starting_structure": "a calculated one from the Alexandria database"}, "ground_state": {"method": "r²SCAN+rVV10", "program": "dft", "energy_above_hull_meV_per_atom": 57, "magnetic_order": "none"}, "notes_on_the_results": {"notes": ["Without the coupling, neither edge is a threefold level that lies clear of the other bands, so no split-off energy is given.", "The remaining notes are on the crystal's structure and ground state.", "Another structure of this formula, one from OQMD in space group P4/mmm, lies 6 meV per atom below the crystal."]}, "run_times": {"this_property": ["r²SCAN single point, 2 runs (8 atoms): 8 s (36 k-points) and 12 s (120 k-points) on 4 vCPUs (Intel Xeon).", "r²SCAN single point with band energies, 3 runs (8 atoms, 36 k-points): from 8 s (bands at 10 k-points) to 15 s (bands at 43 k-points) on 4 vCPUs (Intel Xeon), summing to 38 s.", "r²SCAN+SOC single point with band energies (8 atoms, 36 k-points, with a search for the band edges over many further k-points): 10 s on 16 vCPUs (Intel Xeon).", "Together these used 6.5 vCPU-minutes."]}}